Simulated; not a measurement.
{"formula": "CuZn2InS4", "space_group": "I-42m", "property": "electric field gradients and quadrupole couplings", "method": {"name": "r²SCAN", "program": "dft", "known_error": "In our tests on 74 crystals, 83 quadrupole couplings of various elements lay typically 10% from the measured ones, and within 25% four times in five, though small ones can be far off."}, "notes": ["The gradients are for atoms at rest. Vzz is the tensor's principal value of largest size. A coupling is the size of eQVzz/h, for the isotope's tabulated quadrupole moment Q (Stone, IAEA, INDC(NDS)-0833, 2021).", "Spin–orbit coupling is left out, which can move the gradients at and beside In. In our tests it moved some heavy elements' by next to nothing, and Bi's in Bi₂Se₃ by over half.", "The remaining notes are on the crystal's structure and ground state.", "r²SCAN puts Cu's and Ag's filled d levels too high, so such a compound's gap is typically 0.6 to 1.1 eV too narrow, and can close."], "caution": "Some of these results are doubtful; see the notes after them.", "values": {"sites": {"Cu": {"Vzz_1e21_V_per_m2": -0.192, "asymmetry": 0.0, "Vzz_axis": "along c", "isotope": "63Cu", "quadrupole_coupling_size_MHz": 1.02, "highest_NQR_line_MHz": 0.51}, "Zn": {"Vzz_1e21_V_per_m2": 0.52, "asymmetry": 0.0, "isotope": "67Zn", "quadrupole_coupling_size_MHz": 1.52, "highest_NQR_line_MHz": 0.456}, "In": {"Vzz_1e21_V_per_m2": -1.25, "asymmetry": 0.0, "isotope": "115In", "quadrupole_coupling_size_MHz": 23.4, "highest_NQR_line_MHz": 3.9}, "S": {"Vzz_1e21_V_per_m2": 4.55, "asymmetry": 0.81, "isotope": "33S", "quadrupole_coupling_size_MHz": 7.63, "highest_NQR_line_MHz": 4.21}}}, "structure": {"cell": {"a": 5.453, "c": 10.956}, "sites": [["Cu", "2a", 0, 0, 0], ["Zn", "4d", 0, 0.5, 0.25], ["In", "2b", 0, 0, 0.5], ["S", "8i", 0.2362, 0.2362, 0.1286]], "relaxed_in": "r²SCAN", "starting_structure": "a calculated one from the Materials Project"}, "ground_state": {"method": "r²SCAN", "program": "dft", "energy_above_hull_meV_per_atom": 5, "magnetic_order": "none"}, "notes_on_the_results": {"notes": ["By Löwdin's projections, Cu's d orbitals hold 9.82 electrons, and dxy + dx²−y² − (dxz + dyz)/2 − dz² is +0.02, with z along the axis of Vzz. These counts move charge from anions to cations, so they compare only between sites with like neighbours, and to about 0.03 electron. A positive imbalance makes Vzz more positive, but uneven p orbitals, which aren't counted, often outweigh it.", "Where the asymmetry is near 1, Vzz's sign and axis say little."]}, "run_times": {"this_property": ["r²SCAN single point with electric field gradients (8 atoms, 245 k-points): 5 s on 4 vCPUs (AMD EPYC).", "r²SCAN single point (8 atoms, 245 k-points): 6 s on 4 vCPUs (AMD EPYC).", "Together these used 44 vCPU-seconds."]}}